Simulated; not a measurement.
{"formula": "Na5Sr3", "space_group": "P4/mmm", "property": "relaxed structure and formation energy", "method": {"name": "r²SCAN", "program": "dft", "known_error": "On alloys and other crystals with few anions or none in our tests, it missed measured formation enthalpies by 0.05 eV per atom and volumes by 1.5% on average. Its competing phases and elements may have used any of our builds. Put on one zero, their energies agreed within 0.13 meV per atom in nine of ten, but about one magnetic run in fifty ended in another state."}, "notes": ["A learned potential took the relaxation's first steps, and DFT finished it. No distortion of lower symmetry was looked for, except any that an order of spins or orbitals brings, so the crystal may be unstable against one.", "The hull is built from a list of measured and predicted phases of these elements, in the same method. Most of those were relaxed by a learned potential and then loosely by DFT, which in a few left the potential's cell as it was.", "The states at the Fermi level are averaged over about 0.1 eV.", "A label such as Na1 counts that element's sites, in the structure's order.", "The formation energy is relative to bcc Na and fcc Sr (ferromagnetic in r²SCAN, unlike the real metal; the moments lower that metal by about 8 meV per Sr atom)."], "caution": "Some of these results are doubtful; see the notes after them.", "structure": {"cell": {"a": 4.288, "c": 19.532}, "sites": [["Na", "1a", 0, 0, 0], ["Na", "2g", 0, 0, 0.2092], ["Na", "2h", 0.5, 0.5, 0.1072], ["Sr", "1b", 0, 0, 0.5], ["Sr", "2h", 0.5, 0.5, 0.3422]], "relaxed_in": "r²SCAN", "before_relaxation": {"source": "a calculated one from the Alexandria database", "space_group": "Cmmm", "cell": {"a": 5.821, "b": 5.972, "c": 19.836}, "sites": [["Na", "2a", 0, 0, 0], ["Na", "4k", 0, 0, 0.2088], ["Na", "4l", 0, 0.5, 0.106], ["Sr", "2d", 0, 0, 0.5], ["Sr", "4l", 0, 0.5, 0.3427]]}}, "values": {"formation_energy_eV_per_atom": 0.01, "energy_above_hull_meV_per_atom": 15, "cohesive_energy_eV_per_atom": 1.34, "band_gap_eV": 0.0, "states_at_fermi_level_per_eV_per_atom": 0.78, "unenhanced_sommerfeld_coefficient_mJ_per_K2_per_mol_of_atoms": 1.83, "density_g_per_cm3": 1.75, "volume_Å3_per_atom": 44.89, "magnetic_order": "none", "dimensions_of_bonding": 3, "is_polar": false, "nearest_neighbours_Å": {"Na–Na": 3.63, "Na–Sr": 3.99, "Sr–Sr": 4.29}, "neighbours": {"Na1": "10 Na (8 at 3.69 and 2 at 4.09 Å)", "Na2": "5 Na (4 at 3.63 and 1 at 4.09 Å) and 4 Sr at 3.99 Å", "Na3": "13 Na (8 at 3.63 to 3.69 and 5 at 4.19 to 4.29 Å)", "Sr1": "12 Sr (4 at 4.29 and 8 at 4.32 Å) [cuboctahedron]", "Sr2": "4 Na at 3.99 Å and 8 Sr (4 at 4.29 and 4 at 4.32 Å)"}, "lowest_mixture_of_other_formulas": [{"formula": "Na2Sr", "space_group": "P6_3/mmc", "share_of_atoms": 0.75, "formation_energy_eV_per_atom": -0.005, "structure_is_by_analogy": true}, {"formula": "NaSr", "space_group": "Fd-3m", "share_of_atoms": 0.25, "formation_energy_eV_per_atom": -0.006, "structure_is_by_analogy": true}], "energy_above_that_mixture_meV_per_atom": 15}, "notes_on_the_results": {"notes": ["The crystal's relaxation began in space group Cmmm with 8 atoms in the primitive cell, and ended within 0.03 Å of the higher symmetry of space group P4/mmm.", "Another structure of this formula, one from Alexandria in space group Cmmm, lies 1 meV per atom above the crystal, which counts as a tie, and has nearly the same volume.", "No lower state came from starting with parallel or opposed spins."]}, "run_times": {"relaxation_and_ground_state": ["The learned potential PET-MAD, first guess at the structure, which DFT may not use (8 atoms): 15 s on 4 vCPUs (AMD EPYC).", "r²SCAN single point, 8 runs (8 atoms): from 4 s (100 k-points, light settings) to 24 s (100 k-points, spin-polarised, light settings) on 4 vCPUs (AMD EPYC), summing to 80 s.", "r²SCAN single point, 4 runs (16 atoms, spin-polarised, light settings): from 6 s (50 k-points) to 25 s (64 k-points) on 16 vCPUs (AMD EPYC), summing to 50 s.", "r²SCAN relaxation, 2 runs (8 atoms, 5 steps): 6 s (144 k-points) and 14 s (256 k-points) on 16 vCPUs.", "r²SCAN single point with band energies (8 atoms, 128 k-points, bands at 128 k-points): 6 s on 16 vCPUs (AMD EPYC).", "Together these used 27 vCPU-minutes."]}}